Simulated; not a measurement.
{"formula": "CaCrGe3", "space_group": "P6_3/mmc", "property": "magnetocrystalline anisotropy and orbital moments", "method": {"name": "r²SCAN with spin–orbit coupling, in the projected form, by second variation, summed by tetrahedra", "program": "dft", "known_error": "On 20 ferromagnetic metals in our tests, given their measured structures and orders, it had the measured easy direction for 16 and the anisotropy constant within a factor of two for 10, but another order can reverse its sign. r²SCAN has no unique form for spins that can tilt. On 60 random magnets with small cells, in the DFT code but with smearing, older PAW data and coarser k-meshes, the spin–orbit part in its multicollinear form, which we trust less, differed from the projected form's by a median of 21%, and had the other sign for 6. In the projected form, second variation came within 10% of self-consistent runs for 56 of the 58 of those that had both."}, "notes": ["The anisotropy is for 0 K, and includes the dipolar energy. We haven't tested the orbital moments against measurements.", "The remaining notes are on the crystal's structure and ground state.", "r²SCAN puts the magnetic metals Cr, Fe and Co too low in energy beside many of their compounds, so one that has been made can seem unstable, most of all where that element is among its competing phases.", "r²SCAN can give a metal moments that are too large, or that the real one lacks, and can choose the wrong order."], "values": {"anisotropy_constant_MJ_per_m3": 0.29, "anisotropy_energy_meV_per_magnetic_atom": 0.17, "easy_axis": "c", "direction_is_clear_of_the_k_point_error": true, "orbital_moments_μB": {"spins along c": {"Cr": -0.004}, "spins along a": {"Cr": -0.01}}}, "structure": {"cell": {"a": 6.145, "c": 5.761}, "sites": [["Ca", "2c", "1/3", "2/3", 0.25], ["Cr", "2a", 0, 0, 0], ["Ge", "6h", 0.8034, 0.6068, 0.25]], "relaxed_in": "r²SCAN", "starting_structure": "a calculated one from the Alexandria database"}, "ground_state": {"method": "r²SCAN", "program": "dft", "energy_above_hull_meV_per_atom": 10, "magnetic_order": "antiferromagnetic"}, "notes_on_the_results": {"notes": ["In the calculated order, spins are opposed in all of the Cr–Cr pairs at 2.88 Å. The real crystal's pattern can be another.", "Spin–orbit coupling is added to the collinear state by second variation. In r²SCAN the spin moments within atomic spheres are Cr ±2.56 μB.", "The easy axis is c. Spins at right angles to it, along a, cost 0.172 meV per magnetic atom more, so K = 0.292 MJ/m³, to within about 0.005 from the k-points and how they are summed.", "In meV per magnetic atom, the energy along a less that along c is made of +0.211 from spin–orbit coupling in second variation with smearing, +0.005 from removing the smearing and −0.045 from the dipolar fields between the atoms (without a sample's shape). Half the change in each element's spin–orbit energy is Ca +0.002, Cr +0.066, Ge +0.140. That splits what two elements cause together equally between them, and would add up to the first part if second order were exact.", "Orbital moments are means over a site's atoms, projected on orthogonalised (Löwdin) atomic orbitals, in second variation, and positive where parallel to the atom's spin.", "The dipolar part is summed over the spin density of the run without spin–orbit coupling. It leaves out each atom's field on itself, taking an atom to be all the points that lie nearest to it.", "In its projected form, r²SCAN sees the spin density only along the direction that is being tested, so a tilt of the spins away from that direction has no exchange field.", "The finest k-mesh has 2,016 points. The directions' energies are summed on it by tetrahedra, which have no smearing but converge more slowly with the k-mesh. The density, the spin and orbital moments and the elements' shares have a Gaussian smearing of 0.1 eV. The PAW data and the cutoff, of 528 eV, are the defaults of the DFT code."]}, "run_times": {"this_property": ["r²SCAN single point (10 atoms, 252 k-points, spin-polarised): 30 s on 4 vCPUs (Intel Xeon).", "NumPy and SciPy, dipolar sum over the spin density: 10 s on 4 vCPUs (Intel Xeon).", "r²SCAN single point with force-theorem magnetic anisotropy, continued from the converged state (10 atoms, 252 k-points, 2,016-point k-mesh for the non-self-consistent bands, spin-polarised): 4.8 min on 4 vCPUs (Intel Xeon).", "Together these used 22 vCPU-minutes."]}}